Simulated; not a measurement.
{"formula": "SrHgAl", "space_group": "Imm2", "property": "electric field gradients and quadrupole couplings", "method": {"name": "r²SCAN", "program": "dft", "known_error": "These runs use's own PAW data, which differ from the ground state's."}, "notes": ["The gradients are for atoms at rest. Vzz is the tensor's principal value of largest size. A coupling is the size of eQVzz/h, for the isotope's tabulated quadrupole moment Q (Stone, IAEA, INDC(NDS)-0833, 2021). A site's number counts its element's sites in the structure's order.", "Spin–orbit coupling is left out, which can move the gradients at and beside Hg. In our tests it moved some heavy elements' by next to nothing, and Bi's in Bi₂Se₃ by over half.", "We haven't compared a gradient at Hg with measurement, so the known error doesn't cover it."], "caution": "Some of these results are doubtful; see the notes after them.", "values": {"sites": {"Sr1": {"Vzz_1e21_V_per_m2": 2.6, "asymmetry": 0.46, "isotope": "87Sr", "quadrupole_coupling_size_MHz": 19.2, "highest_NQR_line_MHz": 3.14}, "Sr2": {"Vzz_1e21_V_per_m2": -1.51, "asymmetry": 0.5, "isotope": "87Sr", "quadrupole_coupling_size_MHz": 11.1, "highest_NQR_line_MHz": 1.81}, "Hg": {"Vzz_1e21_V_per_m2": 45.2, "asymmetry": 0.15, "Vzz_axis": "at 88° to its shortest bond (to Al)", "isotope": "201Hg", "quadrupole_coupling_size_MHz": 423, "highest_NQR_line_MHz": 212}, "Al": {"Vzz_1e21_V_per_m2": 0.61, "asymmetry": 0.41, "isotope": "27Al", "quadrupole_coupling_size_MHz": 2.15, "highest_NQR_line_MHz": 0.625}}}, "structure": {"cell": {"a": 4.815, "b": 7.862, "c": 8.313}, "sites": [["Sr", "2a", 0, 0, 0], ["Sr", "2b", 0, 0.5, 0.0753], ["Hg", "4d", 0, 0.2212, 0.3756], ["Al", "4d", 0, 0.3179, 0.7079]], "relaxed_in": "r²SCAN", "starting_structure": "a calculated one from the Alexandria database"}, "ground_state": {"method": "r²SCAN", "program": "dft", "energy_above_hull_meV_per_atom": 0, "magnetic_order": "none"}, "notes_on_the_results": {"notes": ["Among the atoms of Hg, Vzz lies along 2 different directions.", "At Sr1, Sr2 and Al, a coarser mesh of k-points may change the gradient by up to a quarter, or by 0.04 × 10²¹ V/m² where it is small."]}, "run_times": {"this_property": ["r²SCAN single point with electric field gradients (6 atoms, 2,592 k-points): 96 s on 4 vCPUs (Intel Xeon).", "r²SCAN single point with electric field gradients on a coarser k-mesh as a check (6 atoms, 1,215 k-points): 36 s on 4 vCPUs (Intel Xeon).", "Together these used 8.8 vCPU-minutes."]}}